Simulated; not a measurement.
{"formula": "RbNaOsF6", "space_group": "P312", "property": "effective masses", "method": {"name": "r²SCAN without spin–orbit coupling or phonons, as the bare bands' conductivity masses, averaged over each edge's carriers at 300 K", "program": "The DFT code and BoltzTraP2 26.3.1"}, "notes": ["A carrier's mass is the harmonic mean over directions.", "The distance to the next band is the least at one k-point, among the states within 0.1 eV of the edge.", "The masses are averaged over magnetic domains.", "A density-of-states mass is that of one band with both spins which would hold as many carriers.", "Spin–orbit coupling on its heavy atoms can change the masses markedly.", "The moments are held in their order, which a real crystal may have lost at 300 K. Another order, even of nearly the same energy, can halve or double a heavy mass.", "Values are capped at 50 mₑ. A heavier mass is only rough, and the interpolation's noise can make it far too light.", "Coordinates of k are in the reciprocal axes of the conventional cell.", "The remaining notes are on the crystal's structure and ground state.", "The magnetic orders were compared without spin–orbit coupling, which is strong on Os, and can change which is lowest.", "r²SCAN can choose the wrong magnetic order, or give one to a crystal that really has none."], "caution": "Some of these results are doubtful; see the notes after them.", "structure": {"cell": {"a": 5.748, "c": 5.827}, "sites": [["Rb", "1a", 0, 0, 0], ["Na", "1d", "1/3", "2/3", 0.5], ["Os", "1f", "2/3", "1/3", 0.5], ["F", "6l", 0.3893, 0.0439, 0.6849]], "relaxed_in": "r²SCAN", "starting_structure": "a calculated one from the Alexandria database"}, "values": {"electron_mass_mₑ": "over 50", "electron_masses_by_direction_mₑ": {"in the ab plane": "over 50", "along c": "over 50"}, "electron_density_of_states_mass_mₑ": 25, "effective_density_of_conduction_states_at_300_K_per_cm3": 3.1e+21, "conduction_bottom_at": "near k = (0.27, 0.27, 0.29)", "distance_to_the_next_conduction_band_of_its_spin_eV": 0.0, "distance_to_the_conduction_bottom_of_the_other_spin_eV": 2.19, "hole_mass_mₑ": "over 50", "hole_masses_by_direction_mₑ": {"in the ab plane": "over 50", "along c": "over 50"}, "hole_density_of_states_mass_mₑ": 18, "effective_density_of_valence_states_at_300_K_per_cm3": 1.9e+21, "valence_top_at": "L", "distance_to_the_next_valence_band_of_its_spin_eV": "over 3", "distance_to_the_valence_top_of_the_other_spin_eV": 0.62}, "ground_state": {"method": "r²SCAN", "program": "dft", "energy_above_hull_meV_per_atom": 50, "magnetic_order": "ferromagnetic", "kind_of_order_is_decided_in_this_method": false}, "notes_on_the_results": {"notes": ["Electrons, whose edge lies at a point near k = (0.27, 0.27, 0.29): 77 mₑ in the ab plane and 150 along c, with a harmonic mean of 92. Their density-of-states mass, that of one band with both spins which would hold as many carriers as all their valleys do, is 24.6 mₑ. At the edge's own wavevector, the next band of its spin lies 0.06 eV higher. Among the states within 0.1 eV of the edge, that vertical distance falls to zero. The other spin's edge lies about 2.19 eV higher.", "Holes, whose edge lies at L: 70 mₑ in the ab plane and 180 along c, with a harmonic mean of 88. Their density-of-states mass, that of one band with both spins which would hold as many carriers as all their valleys do, is 17.7 mₑ. At the edge's own wavevector, the next band of its spin lies 4.43 eV lower. Among the states within 0.1 eV of the edge, that vertical distance falls to about 4.36 eV. The other spin's edge lies about 0.62 eV lower.", "The gap of these bands, 0.74 eV, is well under HSE06's, 2.32, so their edges may be other states than the real ones, or have other shapes.", "The remaining notes are on the crystal's structure and ground state.", "The magnetic order is undecided, since the lowest states are too close to rank with confidence.", "A distortion to a lower symmetry strains the crystal by up to 1.4% and shifts atoms by up to 0.06 Å, which is averaged out in the structure that is given.", "Without a U, the gap in r²SCAN of a compound with moments on an open d shell can be several times too narrow.", "By the formula's charges, its Os has four 5d electrons, and in an octahedron spin–orbit coupling usually leaves such an ion with no moment (J = 0). So the real crystal may well have no moments on Os, and no order of them. In our tests K₂OsBr₆ and Ba₂YIrO₆ kept their moments even with the coupling, though both are really non-magnetic (Warzanowski et al., doi:10.1103/PhysRevB.108.125120, 2023; and Hammerath et al., arXiv:1707.06027, 2017)."], "on_the_method": {"known_error": "We have no test on magnets or on bands as narrow as its electrons' and holes', whose masses depend strongly on the functional, and whose real carriers often hop as small polarons."}}, "run_times": {"this_property": ["r²SCAN single point with band energies, 5 runs (9 atoms, 240 k-points, spin-polarised): from 24 s (bands at 90 k-points) to 2.0 min (bands at 320 k-points) on 16 vCPUs (Intel Xeon), summing to 4.6 min.", "BoltzTraP2, band interpolation and Boltzmann transport (9 atoms, 3 bands, 90 irreducible k-points): 4 s on 4 vCPUs (AMD EPYC).", "Together these used 74 vCPU-minutes."]}}